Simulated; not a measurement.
{"formula": "RhGeTe", "space_group": "P2_1/c", "property": "elastic stiffness", "method": {"name": "r²SCAN, from the stresses under strains of about 1% with the atoms relaxed, at 0 K", "program": "dft", "known_error": "In our tests of r²SCAN on semiconductors and insulators without moments, the bulk modulus was typically 6% from the measured one (167 crystals), and the shear modulus 4%, mostly too high (57). The strained cells have tetrahedra with Blöchl's correction."}, "notes": ["The constants are the independent ones, in Voigt's notation, with x along a and y in the plane of a and b.", "The first three moduli are a polycrystal's, as Hill's means of Reuss's and Voigt's bounds, and they give the sound speeds and the Debye temperature. The hydrostatic bulk modulus is a single crystal's, in the limit of zero pressure. The minimum conductivity is Cahill's estimate of what vibrations alone would carry in the same solid fully disordered, at high temperature, and isn't the crystal's.", "An elastically stable crystal can still have unstable vibrations.", "The values leave out spin–orbit coupling."], "caution": "The crystal's structure or ground state is in some doubt; see the notes after the results.", "structure": {"cell": {"a": 6.464, "b": 6.384, "c": 6.496, "beta": 115.8}, "sites": [["Rh", "4e", 0.2196, 0.0082, 0.2111], ["Ge", "4e", 0.1458, 0.149, 0.8343], ["Te", "4e", 0.3397, 0.6226, 0.1407]], "relaxed_in": "r²SCAN", "starting_structure": "a calculated one from the Alexandria database"}, "values": {"bulk_modulus_GPa": 117, "shear_modulus_GPa": 73.4, "young_modulus_GPa": 182, "poisson_ratio": 0.24, "elastically_stable": true, "elastic_constants_GPa": {"C11": 211, "C12": 64.6, "C13": 66.3, "C22": 265, "C23": 62.0, "C33": 206, "C44": 67.4, "C55": 64.0, "C66": 89.2, "C15": 7.7, "C25": -13.9, "C35": -25.0, "C46": -22.9}, "density_g_per_cm3": 8.34, "hydrostatic_bulk_modulus_GPa": 116, "bulk_modulus_bounds_GPa": [116, 119], "shear_modulus_bounds_GPa": [70.1, 76.7], "universal_anisotropy_index": 0.5, "bulk_over_shear_modulus": 1.6, "young_moduli_along_x_y_z_GPa": [177, 234, 168], "linear_compressibilities_along_x_y_z_per_TPa": [2.9, 2.35, 3.39], "longitudinal_sound_speed_km_per_s": 5.08, "transverse_sound_speed_km_per_s": 2.97, "mean_sound_speed_km_per_s": 3.29, "debye_temperature_K": 360, "minimum_lattice_thermal_conductivity_W_per_m_K": 0.83}, "ground_state": {"method": "r²SCAN", "program": "dft", "energy_above_hull_meV_per_atom": 0, "magnetic_order": "none"}, "notes_on_the_results": {"notes": ["The remaining notes are on the crystal's structure and ground state.", "In r²SCAN, a gap as narrow as this crystal's is often half the real one, or less."]}, "run_times": {"this_property": ["r²SCAN relaxation in a fixed cell for the elastic constants, 8 runs (12 atoms, 1,100 k-points): from 29 s to 2.7 min (both of those: 5 steps) on 16 vCPUs, summing to 9.1 min."]}}